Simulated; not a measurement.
{"formula": "Ag2TeSe", "space_group": "P1", "property": "orbital make-up of the electronic states", "method": {"name": "r²SCAN+rVV10, with Löwdin's projections of the states", "program": "our DFT code", "known_error": "In our tests on 61 crystals, our DFT code and VASP agreed within 0.05 eV on a centre and 1 point on a share nine times in ten, but another choice of orbitals often changes a share by 10 to 60% of itself, and typically moves a centre by 0.1 eV, or by 0.3 for an early metal's d and 0.7 for a metal's p."}, "notes": ["Our DFT code projects the states on free atoms' orbitals, made orthogonal by Löwdin's method, and our own script averages over energy, so counts and shares are approximate.", "A shell's centre is the mean energy of the middle 80% of its filled states, over all its element's atoms, and its marks are the means around their 10% and 90% points. Its count includes its share of the bonds, so a formally empty shell has one too.", "Energies are from the Fermi level, and states are counted down to −12 eV, or −17 for Te 5s, Te 5p and Se 4p. A shell may have gaps between its marks, so its centre is a mean and needn't be a level. Weight in a distant band can pull a mark far out, and the centre too.", "Densities of states are of both spins, and are converged to about 5%, except beside narrow peaks and in dips. Those at the Fermi level are averaged over about 0.1 eV, so beside a steep edge they take in its tail.", "The rest of the states lies in shells that aren't named, such as most elements' outer s, or in no orbital, as between the atoms. Most metals' empty p shells aren't projected on, so their neighbours' counts and shares take in part of that weight.", "These states are calculated without spin–orbit coupling, which would split Se 4p and Te 5p."], "caution": "The crystal's structure or ground state is in some doubt; see the notes after the results.", "structure": {"cell": {"a": 4.401, "b": 6.535, "c": 7.267, "alpha": 87.1, "beta": 86.06, "gamma": 86.86}, "sites": [["Ag", "1a", 0, 0, 0], ["Ag", "1a", 0.0726, 0.526, 0.5127], ["Ag", "1a", 0.285, 0.9259, 0.6045], ["Ag", "1a", 0.7543, 0.4078, 0.9189], ["Te", "1a", 0.4829, 0.9357, 0.2294], ["Te", "1a", 0.5969, 0.5152, 0.2773], ["Se", "1a", 0.2787, 0.2716, 0.7747], ["Se", "1a", 0.7836, 0.7714, 0.7485]], "relaxed_in": "r²SCAN+rVV10", "starting_structure": "a calculated one from the Alexandria database"}, "values": {"filled_shells": {"Ag 4d": {"electrons_per_atom": 9.8, "centre_eV": -4.12, "lower_mark_eV": -5.2, "upper_mark_eV": -2.5}, "Te 5s": {"electrons_per_atom": 1.9, "centre_eV": -11.44, "lower_mark_eV": -12.6, "upper_mark_eV": -7.6}, "Te 5p": {"electrons_per_atom": 4.3, "centre_eV": -2.96, "lower_mark_eV": -5.3, "upper_mark_eV": -0.6}, "Se 4p": {"electrons_per_atom": 4.8, "centre_eV": -2.8, "lower_mark_eV": -5.4, "upper_mark_eV": -0.4}}, "states_at_the_fermi_level_per_eV_per_atom": 0.53, "mean_states_per_eV_per_atom_in_ranges_from_the_fermi_level": {"−1.5 to 0 eV": 0.69, "−0.3 to 0 eV": 0.56, "0 to 0.3 eV": 0.47, "0 to 1.5 eV": 0.23}, "shares_at_the_fermi_level_percent": {"Se 4p": 47, "Te 5p": 26, "Ag 4d": 21, "Te 5s": 1, "the rest": 5}, "states_at_the_fermi_level_per_eV_per_atom_of_its_element": {"Ag 4d": 0.23, "Te 5s": 0.013, "Te 5p": 0.55, "Se 4p": 0.99}}, "ground_state": {"method": "r²SCAN+rVV10", "program": "our DFT code", "energy_above_hull_meV_per_atom": 96, "magnetic_order": "none"}, "notes_on_the_results": {"notes": ["Within 1.5 eV of the Fermi level the density of states, per eV and atom and averaged over about 0.1 eV, is highest (0.82) at −0.80 eV. Within 1.5 eV of the Fermi level it is lowest (0.092) at +0.80 eV.", "The remaining notes are on the crystal's structure and ground state.", "Started from a learned potential's guess instead, DFT relaxes the crystal into another form, with space group P1 and 24.62 Å³ per atom, which is 8 meV per atom lower, and which the energy above the hull doesn't count."]}, "run_times": {"this_property": ["Our DFT code, r²SCAN+rVV10 single point with density of states (8 atoms, 240 k-points, 1,350-point k-mesh for the density of states): 87 s on 16 vCPUs (AMD EPYC)."]}}